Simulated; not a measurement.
{"formula": "CrRh4AuGa2", "space_group": "P4/mmm", "property": "Bader charges", "method": {"name": "r²SCAN, with Bader's analysis of the density", "program": "our DFT code", "known_error": "In our tests on over 100 crystals, our DFT code's and VASP's mean charges of an element differed by 0.01 e in the median, and by about 0.3 e at most, in perchlorates, where our DFT code's match a calculation with all the electrons."}, "notes": ["Sites are numbered by element in the order of the structure's list, and are given only where an element's atoms differ by 0.05 e or more.", "A Bader charge is not an oxidation state: in a salt it's usually smaller, and in an alloy it also counts how the atoms share the space.", "Our own script averages the atoms' charges, and gives any maximum of the density on a bond between two like atoms of a non-metal or metalloid to those atoms.", "Electrons between the atoms, as in an electride, count as an atom's unless the density has a maximum there.", "The values leave out spin–orbit coupling.", "The remaining notes are on the crystal's structure and ground state.", "r²SCAN puts the magnetic metals Cr, Fe and Co too low in energy beside many of their compounds, so one that has been made can seem unstable, most of all where that element is among its competing phases.", "r²SCAN can give a metal moments that are too large, or that the real one lacks, and can choose the wrong order."], "values": {"mean_charges_e": {"Cr": 1.03, "Rh": -0.45, "Au": -0.42, "Ga": 0.6}, "charges_of_unlike_sites_e": {"Ga1": 0.66, "Ga2": 0.55}, "mean_basin_volumes_Å3": {"Cr": 9.4, "Rh": 15.8, "Au": 17.4, "Ga": 11.3}}, "structure": {"cell": {"a": 4.027, "c": 6.957}, "sites": [["Cr", "1a", 0, 0, 0], ["Rh", "4i", 0, 0.5, 0.2314], ["Au", "1d", 0.5, 0.5, 0.5], ["Ga", "1b", 0, 0, 0.5], ["Ga", "1c", 0.5, 0.5, 0]], "relaxed_in": "r²SCAN", "starting_structure": "a calculated one from the Open Quantum Materials Database"}, "ground_state": {"method": "r²SCAN", "program": "our DFT code", "energy_above_hull_meV_per_atom": 57, "magnetic_order": "antiferromagnetic"}, "run_times": {"this_property": ["Our DFT code, r²SCAN single point with Bader charges (16 atoms, 392 k-points, spin-polarised): 47 s on 16 vCPUs (AMD EPYC)."]}}